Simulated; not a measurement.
{"formula": "PbO2", "space_group": "P4_2/mnm", "property": "optical response and colour of a metal", "method": {"name": "r²SCAN", "program": "dft", "known_error": "In our tests on 21 metals, its reflectance near 633 nm missed the measured one by 4 percentage points in the median, but by 19 to 28 in copper, TiN and AuAl₂, and in an earlier test by 38 in VN."}, "notes": ["The spectrum is that of independent particles, without local fields or spin–orbit coupling. The free electrons' damping isn't calculated, but taken as 0.1 eV. The transitions between bands are smeared by 0.1 eV, and their lifetimes, which would smooth peaks and dips, are left out.", "A reflectance is a flat surface's at normal incidence, and the colour is that of its mirror reflection in daylight. They and ε are means over polarisations. The film is free-standing and has that mean ε, and the sunlight is AM1.5G. The sphere is far smaller than the wavelength, and a value for a range is a mean over photon energy."], "caution": "Some of these results are doubtful; see the notes after them.", "structure": {"cell": {"a": 4.985, "c": 3.405}, "sites": [["Pb", "2a", 0, 0, 0], ["O", "4f", 0.3073, 0.3073, 0]], "relaxed_in": "r²SCAN", "starting_structure": "a measured one from the Crystallography Open Database"}, "values": {"unscreened_plasma_energy_of_free_electrons_eV": null, "polarisation_of_plasmon_and_onset": "none, as they are those of the mean ε", "lowest_plasmon_eV": null, "interband_onset_eV": 0.52, "reflectance_percent": {"450 nm": 19, "550 nm": 19, "633 nm": 20, "650 nm": 20}, "permittivity_at_633_nm": {"ε1": 5.7, "ε2": 2.8}, "interband_ε2": {"0.5 eV": 0.84, "0.75 eV": 2.6, "1 eV": 2.7, "1.25 eV": 2.7, "1.5 eV": 2.9, "2 eV": 2.7, "3 eV": 2.5, "5 eV": 5.2}, "colour_CIELAB": {"L*": 51, "a*": 1, "b*": 1, "C*": 1}, "sunlight_absorbed_by_an_opaque_piece_percent": 80, "daylight_through_a_10_nm_film_percent": 72, "width_of_hyperbolic_range_eV": 0.0, "absorption_of_a_small_sphere_in_water_um2_per_um3": {"400 to 700 nm": 7.6, "700 to 1350 nm": 4.1}, "mean_interband_ε2_from_800_to_2500_nm": 2.5}, "ground_state": {"method": "r²SCAN", "program": "dft", "energy_above_hull_meV_per_atom": 0, "magnetic_order": "none"}, "notes_on_the_results": {"notes": ["In this method it is a semimetal, whose few free carriers depend on how the Fermi level is smeared. Their plasma energy comes out about 0.7 eV (0.7 across c and 0.8 along c), which is too rough to count as a value, and the plasmon gets none either.", "Up to 8 eV, the mean ε₂ of the transitions between bands has a local peak of 6.5 at 4.5 eV. It first reaches 1 at 0.52 eV.", "At 633 nm, depending on the polarisation, it reflects 18% across c and 23% along c, a contrast of 5 points.", "The absorption of a small sphere of it in water has no strong, clear peak between 0.5 and 5 eV, but rises to 49 μm² per μm³ by 5 eV. The sphere's plasmon needs ε₁ near −3.5 and a small ε₂.", "The remaining notes are on the crystal's structure and ground state.", "The ground state's bands, in r²SCAN, touch or overlap only slightly, and that functional can close a real gap."]}, "run_times": {"this_property": ["r²SCAN single point with independent-particle optics (6 atoms, 648 k-points, 27 empty bands): 6.3 min on 4 vCPUs (AMD EPYC)."]}}